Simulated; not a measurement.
{"formula": "AgTaBr6", "space_group": "C2/m", "property": "relaxed structure and formation energy", "method": {"name": "r²SCAN+rVV10", "program": "dft", "known_error": "On layered crystals in our tests, it missed measured formation enthalpies by 0.08 eV per atom and volumes by 1.9% on average. Its competing phases and elements may have used any of our builds. Put on one zero, their energies agreed within 0.13 meV per atom in nine of ten, but about one magnetic run in fifty ended in another state."}, "notes": ["A learned potential took the relaxation's first steps, and DFT finished it. No distortion of lower symmetry was looked for, except any that an order of spins or orbitals brings, so the crystal may be unstable against one.", "The values with spin–orbit coupling rest on a further run, with no atom moved. All the others leave it out.", "The hull is built from a list of measured and predicted phases of these elements, in the same method. Most of those were relaxed by a learned potential and then loosely by DFT, which in a few left the potential's cell as it was.", "In our tests the cohesive energies of 22 transition metals missed by 0.4 eV per atom on average, and a compound carries its elements' errors in proportion.", "A label such as Br1 counts that element's sites, in the structure's order.", "Our list of phases has no other structure of this formula, so none was compared.", "r²SCAN+rVV10 puts Cu's and Ag's filled d levels too high, so such a compound's gap is typically 1 to 2 eV too narrow, and can close."], "structure": {"cell": {"a": 6.755, "b": 11.244, "c": 6.56, "beta": 108.81}, "sites": [["Ag", "2a", 0, 0, 0], ["Ta", "2d", 0, 0.5, 0.5], ["Br", "4i", 0.2575, 0, 0.7181], ["Br", "8j", 0.2153, 0.3375, 0.7381]], "relaxed_in": "r²SCAN+rVV10", "before_relaxation": {"source": "a calculated one from the Alexandria database", "space_group": "C2/m", "cell": {"a": 6.958, "b": 12.616, "c": 6.841, "beta": 110.63}, "sites": [["Ag", "2a", 0, 0, 0], ["Ta", "2d", 0, 0.5, 0.5], ["Br", "4i", 0.273, 0, 0.7151], ["Br", "8j", 0.2206, 0.354, 0.7323]]}}, "values": {"formation_energy_eV_per_atom": -0.852, "energy_above_hull_meV_per_atom": 45, "cohesive_energy_eV_per_atom": 3.4, "band_gap_eV": 1.02, "gap_is_direct": true, "least_direct_gap_eV": 1.02, "density_g_per_cm3": 5.41, "volume_Å3_per_atom": 29.48, "magnetic_order": "none", "formation_energy_with_spin_orbit_eV_per_atom": -0.848, "band_gap_with_spin_orbit_eV": 0.98, "least_direct_gap_with_spin_orbit_eV": 0.98, "dimensions_of_bonding": 2, "is_polar": false, "nearest_neighbours_Å": {"Ta–Br": 2.5, "Ag–Br": 2.8}, "neighbours": {"Ag": "6 Br (4 at 2.80 and 2 at 2.92 Å) [AgBr₆ octahedron, angles 81 to 99°]", "Ta": "6 Br (2 at 2.50 and 4 at 2.54 Å) [TaBr₆ octahedron]", "Br1": "1 Ta at 2.50 Å and 1 Ag at 2.92 Å (Ta–Br–Ag 176°)", "Br2": "1 Ta at 2.54 Å and 1 Ag at 2.80 Å (Ta–Br–Ag 93°)"}, "shortest_distances_of_other_pairs_Å": {"Ag–Ta": 3.88}, "lowest_mixture_of_other_formulas": [{"formula": "TaBr5", "space_group": "Pnma", "share_of_atoms": 0.75, "formation_energy_eV_per_atom": -1.05, "structure_is_from": "the Materials Project"}, {"formula": "AgBr", "space_group": "Fm-3m", "share_of_atoms": 0.25, "formation_energy_eV_per_atom": -0.436, "structure_is_from": "the Materials Project"}], "energy_above_that_mixture_meV_per_atom": 45}, "notes_on_the_results": {"notes": ["Through its 6 Br, Ag shares edges with 2 Ta, and corners with 2 Ta. Through its 6 Br, Ta shares edges with 2 Ag, and corners with 2 Ag.", "The strongest bonds, judged by their lengths, form layers, and the shortest contact between those is Br–Br at 3.81 Å.", "The formation energy is relative to fcc Ag, bcc Ta and solid Br₂.", "No moments survive from a start with parallel spins.", "The band gap is direct, at the zone-boundary point k = (0, 1, 0). Here k is in the reciprocal axes of the conventional cell."]}, "run_times": {"relaxation_and_ground_state": ["The learned potential PET-MAD, first guess at the structure, which DFT may not use (8 atoms): 10 s on 4 vCPUs (Intel Xeon).", "r²SCAN+rVV10 single point, 2 runs (8 atoms): 8 s (3×3×3 k-mesh) and 21 s (36 k-points, spin-polarised) on 4 vCPUs (Intel Xeon).", "r²SCAN+rVV10 relaxation (8 atoms, 36 k-points, 7 steps): 22 s on 4 vCPUs (Intel Xeon).", "r²SCAN+rVV10 relaxation (8 atoms, 180 k-points, 5 steps): 13 s on 16 vCPUs (Intel Xeon).", "r²SCAN+rVV10 single point with band energies (8 atoms, 36 k-points, bands at 75 k-points): 6 s on 16 vCPUs (Intel Xeon).", "r²SCAN+rVV10 single point with band energies, 3 runs (8 atoms, 36 k-points, bands at 15 k-points): 13 to 20 s each on 4 vCPUs (Intel Xeon), summing to 52 s.", "r²SCAN+rVV10+SOC single point with band energies (8 atoms, 3×3×3 k-mesh, bands at 10 k-points): 6 s on 16 vCPUs (Intel Xeon).", "Together these used 14 vCPU-minutes."]}}